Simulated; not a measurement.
{"formula": "CrPt6Ag", "space_group": "P4/mmm", "property": "magnetic ground state among collinear orders", "method": {"name": "r²SCAN", "program": "dft", "known_error": "On metals of V to Ni other than oxides and halides in our tests, it told rightly whether a magnet has a net moment or is an antiferromagnet in 82 of 96, made strong magnets' net moments 14% too large on average, and gave moments to 13 of 22 that have no magnetic order. Its competing phases and elements may have used any of our builds. Put on one zero, their energies agreed within 0.13 meV per atom in nine of ten, but about one magnetic run in fifty ended in another state."}, "notes": ["The moments are spins alone, and a site's is that within a sphere whose radius is about 0.4 of its atom's shortest bond.", "A label such as Pt1 counts that element's sites, in the structure's order.", "The values with spin–orbit coupling rest on a further run, with no atom moved and the spins started along c. All the others leave it out.", "r²SCAN puts the magnetic metals Cr, Fe and Co too low in energy beside many of their compounds, so one that has been made can seem unstable, most of all where that element is among its competing phases.", "Plain r²SCAN's moments in the antiferromagnetic metals that we tested were about right where the measured ones are large, but 1 to 2 μB too high where those are about 2 μB or less. Plain r²SCAN also gives moments, small or large, to many metals that have no magnetic order."], "caution": "Some of these results are doubtful; see the notes after them.", "values": {"magnetic_order": "antiferromagnetic", "kind_of_order_is_decided_in_this_method": true, "net_moment_μB_per_formula_unit": 0.0, "site_moments_μB": {"Cr": [2.92, -2.92], "Pt1": [0.08, -0.08]}, "with_spin_orbit": {"sizes_of_spin_moments_μB": {"Cr": 2.91}}, "without_it_on_the_same_k_points": {"sizes_of_spin_moments_μB": {"Cr": 2.91}}, "list_of_orders": [{"order": "the ground state's order (spins opposed in none of the Cr–Cr pairs at 3.93 Å and all at 7.85 Å)", "energy_meV_per_magnetic_atom": -74}, {"order": "spins opposed in all of the Cr–Cr pairs at 3.93 Å and all at 7.85 Å", "energy_meV_per_magnetic_atom": -69}, {"order": "spins opposed in all of the Cr–Cr pairs at 3.93 Å and none at 7.85 Å", "energy_meV_per_magnetic_atom": -63}, {"order": "spins opposed in half of the Cr–Cr pairs at 3.93 Å and none at 7.85 Å", "energy_meV_per_magnetic_atom": -44}, {"order": "parallel spins", "energy_meV_per_magnetic_atom": 0}]}, "structure": {"cell": {"a": 3.934, "c": 7.855}, "sites": [["Cr", "1a", 0, 0, 0], ["Pt", "1c", 0.5, 0.5, 0], ["Pt", "1d", 0.5, 0.5, 0.5], ["Pt", "4i", 0, 0.5, 0.2405], ["Ag", "1b", 0, 0, 0.5]], "relaxed_in": "r²SCAN", "starting_structure": "a calculated one from the Alexandria database"}, "ground_state": {"method": "r²SCAN", "program": "dft", "energy_above_hull_meV_per_atom": 22}, "notes_on_the_results": {"notes": ["By their coarse meshes of k-points, the list's energies can be several meV off.", "Spins are parallel out to 5.56 Å, and opposed in 1/3 of the Cr–Cr pairs at 7.86 Å and in half at 8.79 Å. The spins form alternating (001) layers, 7.9 Å apart.", "This is the lowest state found from seven collinear starts. The list's distances and energies, per Cr, are from rougher runs with fewer k-points, on the structure relaxed from parallel spins. With the full k-points, and relaxed only where that promised a gain, this state lies 61 meV per Cr below parallel spins. Relaxing this order promised next to no gain, so its structure is the one to which the parallel start relaxed. The list leaves out further states, from −32 up."]}}